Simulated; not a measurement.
{"material": "Ag on AlGaAs₂(001)", "family": "semiconductors under one contact", "design": {"semiconductor": "AlGaAs2", "face": "(001)", "contact": "Ag"}, "name": "Ag on AlGaAs₂(001)", "semiconductor": "AlGaAs2", "semiconductor_face": "(001)", "contact": "Ag", "contact_structure": "fcc", "contact_space_group": "Fm-3m", "spin": "none, so any magnetic order is left out", "terminating_element": null, "segregated_element": null, "method": "Periodic cells of alternating semiconductor and contact, each with two interfaces and its own orientation of the contact, which takes the strain. The learned potential PET-MAD chose each cell's endings and arrangement. Our DFT code then relaxed all but the semiconductor's middle in r²SCAN (PAW, 480 eV). A barrier joins r²SCAN's Fermi level to the bulk's HSE06 band edges through the electrostatic potential in that middle, with spin–orbit coupling in the valence edge. It and the interface energy are means of the cell's two interfaces. The interface energy is against the bulk semiconductor and the strained contact, whose strain energy is the learned potential's, at the chemical potentials given, which are in the middle of any range that is left free, and against the pure element for any added atoms. That with no reservoir has each cell at the potentials that favour it least, of those that the two crystals allow with the difference between the two mixed elements held as given. A relaxation has settled once its forces are under 0.12 eV/Å and the next step promises under 0.03 eV, or once they are under 0.35 eV/Å and two steps have gained under 0.03 eV.", "check_against_measurements": {"summary": "The calculated electron barriers were compared with 84 published values, for cleanly laid metals and a few silicides on 16 semiconductors, and their difference between two semiconductors under one contact was 0.42 eV off (root mean square), or 0.38 eV without two partly finished cases. Diamond, SiC, GaN and ZnO were then set aside, as their barriers had been 0.6 to 1.2 eV off in separate checks of changing the contact, and on the other eleven it was 0.30 eV off, against 0.58 eV for predicting none, with barriers that were 0.16 eV too low on average, and nearly 0.4 eV on ZnS, ZnTe and CdTe. The difference between two contacts on one III–V crystal was worse than predicting none, and so was that between two nitrides or other such compounds on Si or Ge. On Ge, counting a later comparison, six of the seven contacts that were calculated under 0.35 eV measure 0.49 to 0.60. The ordered alloys, InAs, GaSb, AlSb, AlP, BP, BAs, BeTe, CdSe, the polar faces of CdS, compound contacts on any of these but Si and Ge, hole barriers, interface energies and the effect of changing the face are unchecked.", "properties": {"electron barrier": {"bar": "missed, with an error in a change of 0.42 eV, against a bar of 0.40 and 1.50 for predicting no change, once two partly finished cases are counted", "least_change_taken_as_resolved": "0.45 eV"}}, "failed": {"a barrier's change between two contacts on one III–V crystal": "an error in a change of 0.22 eV, against a bar of 0.40 and 0.17 for predicting no change", "a barrier's change between two nitrides or other such compounds on Si or Ge": "an error in a change of 0.36 eV, against a bar of 0.40 and 0.26 for predicting no change"}}, "notes": ["arsenic's chemical potential is against its layers as r²SCAN relaxed them, which lie much further apart than in grey arsenic", "every interface is clean and at 0 K; the search lets the outer 3 to 4 Å of each crystal mix, which for a reactive metal can take up most or all of the contact, as that may be only 11 Å thick", "the search is short and can miss the lowest arrangement, and the barriers have no image lowering or band bending", "the k-mesh is shifted to leave out the zone's centre, so states at a band's very edge aren't sampled; a negative barrier means that the Fermi level lies in the band, and its size is rough", "VASP supplied the band edges' small steps from the k-mesh to the true extrema, and the spin–orbit shift", "the two mixed elements' chemical potentials differ as the energies of formation of AlAs and GaAs do, or as nearly as the contact allows", "AlGaAs₂ is an ordered crystal, which stands for the alloy with equal parts", "a parent compound's calculated gap is 0.2 to 0.4 eV too narrow, so this crystal's is probably narrower than the real alloy's"], "caution": "Some of these results are doubtful; see the notes after them.", "electron_barrier_eV": 1.14, "hole_barrier_eV": 0.6, "hse06_band_gap_eV": 1.74, "interface_energy_J_per_m2": 0.98, "interface_energy_with_no_reservoir_J_per_m2": 1.15, "values_are": "means over the cells", "cells_without_a_result": 0, "barrier_standard_error_eV": 0.07, "barrier_standard_error_is": "from the 0.14 eV by which such a contact's cells usually scatter", "chemical_potentials_against_the_elements_eV": {"Al": -0.79, "Ga": -0.45, "As": -0.45, "Ag": 0.0}, "cells": [{"contact_face": "(100)", "contact_strains_percent": [-2.2, -2.2], "area_angstrom2": 64.5, "formula": "Ag56Al16As36Ga16", "electron_barrier_eV": 1.08, "hole_barrier_eV": 0.66, "interface_energy_J_per_m2": 0.9, "k_mesh": [4, 4, 1], "largest_force_eV_per_angstrom": 0.016, "relaxation_settled": true, "thickest_mixed_layer_angstrom": 0.0, "contact_atoms": 56, "contact_atoms_over_3.6_angstrom_from_the_semiconductors": 40, "structure_from_the_learned_potential": {"lattice_angstrom": [[8.029, 0.0, 0.0], [0.0, 8.029, 0.0], [4.017, 3.991, 39.17]], "species": ["Ag", "Ag", "Ag", "Ag", "Ag", "Ag", "Ag", "Ag", "Ag", "Ag", "Ag", "Ag", "Ag", "Ag", "Ag", "Ag", "As", "As", "As", "As", "Al", "Al", "Al", "Al", "As", "As", "As", "As", "Ga", "Ga", "Ga", "Ga", "As", "As", "As", "As", "Al", "Al", "Al", "Al", "As", "As", "As", "As", "Ga", "Ga", "Ga", "Ga", "As", "As", "As", "As", "Al", "Al", "Al", "Al", "As", "As", "As", "As", "Ga", "Ga", "Ga", "Ga", "As", "As", "As", "As", "Al", "Al", "Al", "Al", "As", "As", "As", "As", "Ga", "Ga", "Ga", "Ga", "As", "As", "As", "As", "Ag", "Ag", "Ag", "Ag", "Ag", "Ag", "Ag", "Ag", "Ag", "Ag", "Ag", "Ag", "Ag", "Ag", "Ag", "Ag", "Ag", "Ag", "Ag", "Ag", "Ag", "Ag", "Ag", "Ag", "Ag", "Ag", "Ag", "Ag", "Ag", "Ag", "Ag", "Ag", "Ag", "Ag", "Ag", "Ag", "Ag", "Ag", "Ag", "Ag"], "cartesian_positions_angstrom": [[0.001, 2.019, -15.33], [4.016, 6.034, -15.329], [0.001, 6.033, -15.327], [4.016, 2.018, -15.327], [6.023, 4.026, -15.306], [2.009, 0.012, -15.306], [6.024, 0.012, -15.306], [2.009, 4.026, -15.306], [6.027, 2.017, -13.274], [6.018, 6.031, -13.274], [2.012, 6.031, -13.274], [2.003, 2.016, -13.274], [0.0, 8.033, -13.069], [4.015, 0.012, -13.069], [4.015, 4.018, -13.069], [0.0, 4.027, -13.069], [6.027, 8.032, -11.349], [2.013, 8.032, -11.349], [6.027, 4.018, -11.348], [2.013, 4.018, -11.348], [2.007, 6.026, -9.929], [6.022, 2.011, -9.929], [6.022, 6.026, -9.929], [2.007, 2.011, -9.929], [4.014, 6.026, -8.518], [4.014, 2.011, -8.518], [-0.0, 2.011, -8.518], [8.029, 6.026, -8.518], [4.016, 4.018, -7.09], [4.016, 8.033, -7.09], [0.001, 4.018, -7.091], [8.031, 8.033, -7.091], [6.024, 0.0, -5.667], [6.024, 4.015, -5.667], [2.009, 0.0, -5.667], [2.009, 4.015, -5.667], [6.022, 6.022, -4.256], [6.022, 2.007, -4.256], [2.007, 6.022, -4.256], [2.007, 2.007, -4.256], [0.0, 6.022, -2.844], [0.0, 2.007, -2.844], [4.015, 6.022, -2.844], [4.015, 2.007, -2.844], [0.0, 0.0, -1.422], [0.0, 4.015, -1.422], [4.015, 0.0, -1.422], [4.015, 4.015, -1.422], [6.022, 0.0, 0.0], [6.022, 4.015, 0.0], [2.007, 0.0, 0.0], [2.007, 4.015, 0.0], [6.022, 6.022, 1.411], [6.022, 2.007, 1.411], [2.007, 6.022, 1.411], [2.007, 2.007, 1.411], [0.0, 6.022, 2.822], [0.0, 2.007, 2.822], [4.015, 6.022, 2.822], [4.015, 2.007, 2.822], [0.0, 0.0, 4.245], [0.0, 4.015, 4.245], [4.015, 0.0, 4.245], [4.015, 4.015, 4.245], [6.022, -0.004, 5.674], [6.022, 4.011, 5.674], [2.008, -0.004, 5.674], [2.008, 4.011, 5.674], [2.006, 2.003, 7.079], [6.021, 6.018, 7.08], [6.021, 2.003, 7.079], [2.006, 6.018, 7.08], [4.013, 2.0, 8.498], [8.028, 6.015, 8.499], [8.028, 2.0, 8.499], [4.013, 6.015, 8.499], [4.016, 4.007, 9.918], [4.016, 8.022, 9.918], [0.001, 8.022, 9.918], [8.03, 4.007, 9.918], [6.022, 4.002, 11.38], [6.022, 8.017, 11.38], [2.007, 8.017, 11.38], [2.007, 4.002, 11.38], [6.004, 6.009, 13.078], [2.021, 6.009, 13.079], [6.036, 1.995, 13.079], [1.989, 1.995, 13.079], [4.013, 0.005, 13.324], [4.013, 3.988, 13.324], [8.028, 8.002, 13.324], [8.028, 4.02, 13.324], [6.021, 8.017, 15.343], [2.007, 8.018, 15.343], [2.007, 4.002, 15.343], [6.022, 4.003, 15.344], [8.029, 1.995, 15.358], [4.014, 6.01, 15.358], [4.015, 1.995, 15.367], [0.0, 6.01, 15.368], [4.016, 4.003, 17.48], [2.008, 1.995, 17.482], [4.016, 8.017, 17.48], [2.009, 6.01, 17.482], [0.001, 4.002, 17.48], [6.024, 1.995, 17.482], [0.001, 8.018, 17.479], [6.022, 6.01, 17.482], [2.01, 4.003, 19.603], [0.002, 1.996, 19.603], [2.01, 8.018, 19.603], [0.002, 6.01, 19.602], [6.024, 4.003, 19.603], [4.017, 1.996, 19.602], [6.024, 8.018, 19.603], [4.017, 6.01, 19.603], [0.004, 4.003, 21.723], [6.025, 1.995, 21.726], [0.003, 8.017, 21.723], [6.026, 6.01, 21.726], [4.018, 4.003, 21.723], [2.011, 1.995, 21.726], [4.018, 8.018, 21.723], [2.01, 6.01, 21.726]]}, "structure_relaxed_in_r2scan": {"lattice_angstrom": [[8.029, 0.0, 0.0], [0.0, 8.029, 0.0], [4.017, 3.995, 39.199]], "species": ["Ag", "Ag", "Ag", "Ag", "Ag", "Ag", "Ag", "Ag", "Ag", "Ag", "Ag", "Ag", "Ag", "Ag", "Ag", "Ag", "As", "As", "As", "As", "Al", "Al", "Al", "Al", "As", "As", "As", "As", "Ga", "Ga", "Ga", "Ga", "As", "As", "As", "As", "Al", "Al", "Al", "Al", "As", "As", "As", "As", "Ga", "Ga", "Ga", "Ga", "As", "As", "As", "As", "Al", "Al", "Al", "Al", "As", "As", "As", "As", "Ga", "Ga", "Ga", "Ga", "As", "As", "As", "As", "Al", "Al", "Al", "Al", "As", "As", "As", "As", "Ga", "Ga", "Ga", "Ga", "As", "As", "As", "As", "Ag", "Ag", "Ag", "Ag", "Ag", "Ag", "Ag", "Ag", "Ag", "Ag", "Ag", "Ag", "Ag", "Ag", "Ag", "Ag", "Ag", "Ag", "Ag", "Ag", "Ag", "Ag", "Ag", "Ag", "Ag", "Ag", "Ag", "Ag", "Ag", "Ag", "Ag", "Ag", "Ag", "Ag", "Ag", "Ag", "Ag", "Ag", "Ag", "Ag"], "cartesian_positions_angstrom": [[0.0, 2.015, -15.355], [4.015, 6.03, -15.355], [0.0, 6.03, -15.353], [4.015, 2.015, -15.353], [6.022, 4.022, -15.341], [2.007, 0.008, -15.341], [6.022, 0.008, -15.341], [2.008, 4.022, -15.341], [6.026, 2.014, -13.302], [6.019, 6.028, -13.302], [2.011, 6.028, -13.302], [2.004, 2.013, -13.302], [0.0, 8.032, -13.083], [4.015, 0.01, -13.083], [4.015, 4.018, -13.083], [0.001, 4.024, -13.083], [6.023, 8.033, -11.351], [2.008, 8.033, -11.351], [6.022, 4.018, -11.351], [2.008, 4.018, -11.351], [2.007, 6.025, -9.93], [6.022, 2.011, -9.93], [6.022, 6.025, -9.93], [2.007, 2.011, -9.93], [4.014, 6.024, -8.516], [4.014, 2.009, -8.516], [-0.0, 2.009, -8.516], [8.029, 6.024, -8.516], [4.015, 4.016, -7.094], [4.015, 8.031, -7.094], [0.0, 4.016, -7.094], [8.03, 8.031, -7.094], [6.022, 0.0, -5.671], [6.022, 4.015, -5.671], [2.007, 0.0, -5.671], [2.007, 4.015, -5.671], [6.022, 6.022, -4.256], [6.022, 2.007, -4.256], [2.007, 6.022, -4.256], [2.007, 2.007, -4.256], [0.0, 6.022, -2.844], [0.0, 2.007, -2.844], [4.015, 6.022, -2.844], [4.015, 2.007, -2.844], [0.0, 0.0, -1.422], [0.0, 4.015, -1.422], [4.015, 0.0, -1.422], [4.015, 4.015, -1.422], [6.022, 0.0, 0.0], [6.022, 4.015, 0.0], [2.007, 0.0, 0.0], [2.007, 4.015, 0.0], [6.022, 6.022, 1.411], [6.022, 2.007, 1.411], [2.007, 6.022, 1.411], [2.007, 2.007, 1.411], [0.0, 6.022, 2.822], [0.0, 2.007, 2.822], [4.015, 6.022, 2.822], [4.015, 2.007, 2.822], [0.0, 0.0, 4.245], [0.0, 4.015, 4.245], [4.015, 0.0, 4.245], [4.015, 4.015, 4.245], [6.022, -0.003, 5.665], [6.022, 4.012, 5.665], [2.007, -0.003, 5.665], [2.007, 4.012, 5.665], [2.007, 2.004, 7.081], [6.022, 6.019, 7.081], [6.022, 2.004, 7.081], [2.007, 6.019, 7.081], [4.014, 2.002, 8.498], [8.029, 6.017, 8.498], [8.029, 2.002, 8.498], [4.014, 6.017, 8.498], [4.015, 4.009, 9.922], [4.015, 8.024, 9.922], [0.0, 8.023, 9.922], [8.03, 4.01, 9.922], [6.022, 4.005, 11.373], [6.022, 8.02, 11.373], [2.008, 8.02, 11.373], [2.008, 4.005, 11.373], [6.009, 6.012, 13.095], [2.021, 6.012, 13.095], [6.035, 1.997, 13.096], [1.994, 1.997, 13.096], [4.015, 0.002, 13.34], [4.015, 3.992, 13.34], [8.03, 8.007, 13.34], [8.03, 4.017, 13.34], [6.023, 8.018, 15.372], [2.008, 8.018, 15.372], [2.008, 4.003, 15.372], [6.023, 4.004, 15.372], [8.03, 1.996, 15.374], [4.015, 6.011, 15.374], [4.016, 1.996, 15.382], [0.001, 6.011, 15.382], [4.016, 4.004, 17.499], [2.008, 1.996, 17.504], [4.016, 8.017, 17.499], [2.01, 6.01, 17.504], [0.002, 4.002, 17.499], [6.024, 1.996, 17.504], [0.002, 8.018, 17.499], [6.023, 6.01, 17.504], [2.01, 4.003, 19.613], [0.002, 1.996, 19.61], [2.01, 8.018, 19.613], [0.002, 6.01, 19.609], [6.024, 4.003, 19.613], [4.017, 1.996, 19.609], [6.024, 8.018, 19.613], [4.017, 6.01, 19.61], [0.003, 4.003, 21.72], [6.025, 1.996, 21.725], [0.003, 8.017, 21.72], [6.025, 6.01, 21.725], [4.018, 4.003, 21.72], [2.01, 1.996, 21.725], [4.018, 8.018, 21.72], [2.01, 6.01, 21.725]]}}, {"contact_face": "(100)", "contact_strains_percent": [3.1, 3.1], "area_angstrom2": 80.6, "formula": "Ag63Al20As45Ga22", "electron_barrier_eV": 1.11, "hole_barrier_eV": 0.63, "interface_energy_J_per_m2": 1.02, "rough_electron_barriers_at_the_semiconductors_upper_and_lower_faces_from_the_field_in_its_middle_eV": [1.03, 1.19], "k_mesh": [4, 4, 1], "largest_force_eV_per_angstrom": 0.021, "relaxation_settled": true, "thickest_mixed_layer_angstrom": 0.0, "contact_atoms": 63, "contact_atoms_over_3.6_angstrom_from_the_semiconductors": 45, "structure_from_the_learned_potential": {"lattice_angstrom": [[4.015, 8.029, 0.0], [-8.029, 4.015, 0.0], [1.332, 0.645, 38.925]], "species": ["Ag", "Ag", "Ag", "Ag", "Ag", "Ag", "Ag", "Ag", "Ag", "Ag", "Ag", "Ag", "Ag", "Ag", "Ag", "Ag", "Ag", "Ag", "Ga", "Ga", "As", "As", "As", "As", "As", "Al", "Al", "Al", "Al", "Al", "As", "As", "As", "As", "As", "Ga", "Ga", "Ga", "Ga", "Ga", "As", "As", "As", "As", "As", "Al", "Al", "Al", "Al", "Al", "As", "As", "As", "As", "As", "Ga", "Ga", "Ga", "Ga", "Ga", "As", "As", "As", "As", "As", "Al", "Al", "Al", "Al", "Al", "As", "As", "As", "As", "As", "Ga", "Ga", "Ga", "Ga", "Ga", "As", "As", "As", "As", "As", "Al", "Al", "Al", "Al", "Al", "As", "As", "As", "As", "As", "Ga", "Ga", "Ga", "Ga", "Ga", "As", "As", "As", "As", "As", "Ag", "Ag", "Ag", "Ag", "Ag", "Ag", "Ag", "Ag", "Ag", "Ag", "Ag", "Ag", "Ag", "Ag", "Ag", "Ag", "Ag", "Ag", "Ag", "Ag", "Ag", "Ag", "Ag", "Ag", "Ag", "Ag", "Ag", "Ag", "Ag", "Ag", "Ag", "Ag", "Ag", "Ag", "Ag", "Ag", "Ag", "Ag", "Ag", "Ag", "Ag", "Ag", "Ag", "Ag", "Ag"], "cartesian_positions_angstrom": [[-0.718, 8.15, -15.688], [0.714, 3.916, -15.691], [-2.155, 5.323, -15.674], [2.152, 6.74, -15.674], [-0.606, 1.341, -15.63], [-3.41, 2.695, -15.629], [-4.696, 6.623, -15.619], [-3.336, 9.456, -15.616], [-6.023, 4.027, -15.556], [-0.003, 6.032, -14.064], [-1.323, 3.317, -13.752], [1.322, 8.746, -13.753], [-5.29, 8.743, -13.731], [-2.747, 7.331, -13.727], [-1.384, 9.996, -13.541], [-6.65, 6.082, -13.539], [-4.02, 11.486, -13.416], [-4.01, 4.585, -13.413], [-0.001, 4.728, -11.829], [0.002, 7.333, -11.826], [-6.017, 4.018, -11.628], [2.29, 8.05, -11.335], [-2.284, 4.006, -11.33], [-2.23, 8.065, -11.288], [-5.8, 8.004, -11.291], [-2.027, 10.145, -10.008], [-6.002, 5.924, -10.01], [-2.006, 2.012, -9.91], [-2.086, 6.03, -9.892], [2.086, 6.026, -9.895], [0.031, 2.015, -8.542], [-0.029, 10.036, -8.542], [0.001, 6.026, -8.538], [-4.066, 5.99, -8.477], [-3.964, 10.076, -8.478], [-0.019, 8.033, -7.109], [0.022, 4.018, -7.109], [-4.013, 8.033, -7.094], [-4.012, 3.988, -7.075], [0.0, 0.034, -7.074], [-6.02, 4.015, -5.65], [2.013, 4.021, -5.664], [1.994, 8.035, -5.672], [-1.991, 4.009, -5.672], [-2.01, 8.023, -5.664], [-2.007, 10.037, -4.256], [-6.022, 6.022, -4.256], [2.007, 6.022, -4.256], [-2.007, 2.007, -4.256], [-2.007, 6.022, -4.256], [0.0, 10.037, -2.844], [-4.015, 6.022, -2.844], [-4.015, 10.037, -2.844], [0.0, 2.007, -2.844], [0.0, 6.022, -2.844], [-4.015, 4.015, -1.422], [-4.015, 8.029, -1.422], [0.0, 0.0, -1.422], [0.0, 4.015, -1.422], [0.0, 8.029, -1.422], [-6.022, 4.015, 0.0], [2.007, 4.015, 0.0], [2.007, 8.029, 0.0], [-2.007, 4.015, 0.0], [-2.007, 8.029, 0.0], [-2.007, 10.037, 1.411], [-6.022, 6.022, 1.411], [2.007, 6.022, 1.411], [-2.007, 2.007, 1.411], [-2.007, 6.022, 1.411], [0.0, 10.037, 2.822], [-4.015, 6.022, 2.822], [-4.015, 10.037, 2.822], [0.0, 2.007, 2.822], [0.0, 6.022, 2.822], [-4.015, 4.015, 4.245], [-4.015, 8.029, 4.245], [0.0, 0.0, 4.245], [0.0, 4.015, 4.245], [0.0, 8.029, 4.245], [-6.019, 4.047, 5.67], [1.993, 3.989, 5.682], [2.008, 8.025, 5.662], [-1.992, 4.033, 5.682], [-2.01, 7.99, 5.671], [-2.008, 10.032, 6.997], [1.896, 6.009, 7.052], [-1.897, 2.012, 7.052], [-2.043, 6.014, 7.15], [-5.989, 6.021, 7.15], [-3.956, 2.02, 8.323], [-4.075, 10.008, 8.323], [0.062, 2.0, 8.597], [-0.066, 6.016, 8.596], [-4.016, 6.016, 8.665], [0.027, 8.155, 9.847], [-4.044, 11.901, 9.846], [-3.963, 3.868, 9.921], [-4.073, 8.161, 9.925], [-0.002, 4.008, 10.097], [-2.009, 8.768, 11.19], [-6.022, 3.256, 11.191], [2.006, 8.018, 11.29], [-2.054, 3.655, 11.529], [2.046, 4.356, 11.532], [-1.434, 1.513, 13.264], [1.409, 6.504, 13.268], [-2.673, 5.411, 13.373], [-5.38, 6.614, 13.376], [-4.108, 2.742, 13.41], [-3.951, 9.288, 13.404], [-0.012, 4.009, 13.44], [-6.779, 4.07, 13.486], [-1.275, 7.959, 13.487], [0.697, 8.677, 15.342], [3.297, 7.361, 15.343], [-0.613, 6.017, 15.373], [0.593, 1.998, 15.376], [-4.698, 4.72, 15.393], [-3.352, 7.308, 15.388], [-2.022, 10.025, 15.399], [-2.035, 3.338, 15.399], [2.013, 4.674, 15.398], [-1.326, 8.01, 17.35], [1.344, 6.687, 17.377], [-4.026, 9.356, 17.349], [-2.653, 5.342, 17.358], [-0.006, 4.011, 17.36], [-5.384, 6.697, 17.36], [-4.026, 2.656, 17.341], [-1.365, 1.313, 17.37], [-6.727, 4.007, 17.345], [-0.663, 6.016, 19.356], [1.999, 4.684, 19.359], [-3.343, 7.354, 19.312], [-2.014, 3.324, 19.322], [0.65, 2.002, 19.322], [-4.694, 4.672, 19.267], [0.66, 8.679, 19.36], [3.333, 7.341, 19.358], [-2.021, 10.021, 19.308], [-0.024, 3.994, 21.315], [-5.336, 6.641, 21.266], [-2.727, 5.314, 21.264], [-1.331, 1.334, 21.317], [-6.655, 4.028, 21.267], [-4.049, 2.701, 21.27], [1.331, 6.679, 21.391], [-3.998, 9.34, 21.316], [-1.366, 8.032, 21.318]]}, "structure_relaxed_in_r2scan": {"lattice_angstrom": [[4.015, 8.029, 0.0], [-8.029, 4.015, 0.0], [1.322, 0.646, 38.918]], "species": ["Ag", "Ag", "Ag", "Ag", "Ag", "Ag", "Ag", "Ag", "Ag", "Ag", "Ag", "Ag", "Ag", "Ag", "Ag", "Ag", "Ag", "Ag", "Ga", "Ga", "As", "As", "As", "As", "As", "Al", "Al", "Al", "Al", "Al", "As", "As", "As", "As", "As", "Ga", "Ga", "Ga", "Ga", "Ga", "As", "As", "As", "As", "As", "Al", "Al", "Al", "Al", "Al", "As", "As", "As", "As", "As", "Ga", "Ga", "Ga", "Ga", "Ga", "As", "As", "As", "As", "As", "Al", "Al", "Al", "Al", "Al", "As", "As", "As", "As", "As", "Ga", "Ga", "Ga", "Ga", "Ga", "As", "As", "As", "As", "As", "Al", "Al", "Al", "Al", "Al", "As", "As", "As", "As", "As", "Ga", "Ga", "Ga", "Ga", "Ga", "As", "As", "As", "As", "As", "Ag", "Ag", "Ag", "Ag", "Ag", "Ag", "Ag", "Ag", "Ag", "Ag", "Ag", "Ag", "Ag", "Ag", "Ag", "Ag", "Ag", "Ag", "Ag", "Ag", "Ag", "Ag", "Ag", "Ag", "Ag", "Ag", "Ag", "Ag", "Ag", "Ag", "Ag", "Ag", "Ag", "Ag", "Ag", "Ag", "Ag", "Ag", "Ag", "Ag", "Ag", "Ag", "Ag", "Ag", "Ag"], "cartesian_positions_angstrom": [[-0.718, 8.152, -15.675], [0.722, 3.907, -15.678], [-2.153, 5.318, -15.661], [2.158, 6.736, -15.654], [-0.596, 1.333, -15.623], [-3.419, 2.697, -15.62], [-4.7, 6.601, -15.602], [-3.33, 9.466, -15.598], [-6.015, 4.02, -15.522], [0.003, 6.025, -14.053], [-1.322, 3.314, -13.769], [1.316, 8.738, -13.77], [-5.278, 8.729, -13.73], [-2.74, 7.331, -13.74], [-1.364, 9.997, -13.53], [-6.674, 6.074, -13.54], [-4.029, 11.48, -13.405], [-4.005, 4.589, -13.395], [0.008, 4.704, -11.809], [-0.022, 7.352, -11.818], [-6.032, 4.022, -11.637], [2.255, 8.048, -11.331], [-2.262, 3.998, -11.328], [-2.248, 8.053, -11.283], [-5.798, 8.016, -11.276], [-2.016, 10.149, -10.021], [-6.018, 5.918, -10.017], [-2.007, 2.008, -9.91], [-2.097, 6.019, -9.89], [2.092, 6.034, -9.885], [0.026, 2.009, -8.537], [-0.029, 10.038, -8.54], [-0.003, 6.025, -8.535], [-4.08, 5.985, -8.479], [-3.953, 10.078, -8.479], [-0.021, 8.037, -7.109], [0.018, 4.012, -7.109], [-4.014, 8.031, -7.099], [-4.016, 3.986, -7.075], [0.001, 0.031, -7.073], [-6.022, 4.015, -5.653], [2.011, 4.021, -5.67], [1.992, 8.035, -5.676], [-1.994, 4.01, -5.675], [-2.012, 8.024, -5.669], [-2.007, 10.037, -4.256], [-6.022, 6.022, -4.256], [2.007, 6.022, -4.256], [-2.007, 2.007, -4.256], [-2.007, 6.022, -4.256], [0.0, 10.037, -2.844], [-4.015, 6.022, -2.844], [-4.015, 10.037, -2.844], [0.0, 2.007, -2.844], [0.0, 6.022, -2.844], [-4.015, 4.015, -1.422], [-4.015, 8.029, -1.422], [0.0, 0.0, -1.422], [0.0, 4.015, -1.422], [0.0, 8.029, -1.422], [-6.022, 4.015, 0.0], [2.007, 4.015, 0.0], [2.007, 8.029, 0.0], [-2.007, 4.015, 0.0], [-2.007, 8.029, 0.0], [-2.007, 10.037, 1.411], [-6.022, 6.022, 1.411], [2.007, 6.022, 1.411], [-2.007, 2.007, 1.411], [-2.007, 6.022, 1.411], [0.0, 10.037, 2.822], [-4.015, 6.022, 2.822], [-4.015, 10.037, 2.822], [0.0, 2.007, 2.822], [0.0, 6.022, 2.822], [-4.015, 4.015, 4.245], [-4.015, 8.029, 4.245], [0.0, 0.0, 4.245], [0.0, 4.015, 4.245], [0.0, 8.029, 4.245], [-6.019, 4.05, 5.664], [1.995, 3.989, 5.674], [2.007, 8.028, 5.657], [-1.996, 4.035, 5.675], [-2.01, 7.989, 5.664], [-2.005, 10.033, 6.996], [1.899, 6.012, 7.055], [-1.898, 2.013, 7.057], [-2.038, 6.015, 7.149], [-5.992, 6.024, 7.149], [-3.957, 2.031, 8.325], [-4.069, 10.004, 8.317], [0.058, 2.002, 8.593], [-0.057, 6.019, 8.591], [-4.016, 6.018, 8.648], [0.024, 8.161, 9.842], [-4.032, 11.9, 9.837], [-3.963, 3.876, 9.928], [-4.072, 8.163, 9.922], [-0.002, 4.011, 10.094], [-2.006, 8.785, 11.184], [-6.025, 3.245, 11.19], [2.013, 8.012, 11.25], [-2.053, 3.725, 11.53], [2.053, 4.318, 11.534], [-1.427, 1.504, 13.244], [1.4, 6.512, 13.245], [-2.678, 5.436, 13.388], [-5.375, 6.601, 13.395], [-4.102, 2.727, 13.413], [-3.948, 9.297, 13.412], [-0.013, 4.006, 13.458], [-6.776, 4.077, 13.496], [-1.273, 7.964, 13.495], [0.706, 8.681, 15.331], [3.291, 7.348, 15.332], [-0.604, 6.019, 15.384], [0.587, 2.002, 15.387], [-4.686, 4.714, 15.396], [-3.355, 7.313, 15.397], [-2.024, 10.03, 15.399], [-2.042, 3.328, 15.385], [2.011, 4.683, 15.384], [-1.319, 8.009, 17.349], [1.341, 6.698, 17.379], [-4.034, 9.358, 17.331], [-2.64, 5.347, 17.354], [-0.01, 4.011, 17.358], [-5.393, 6.698, 17.356], [-4.029, 2.641, 17.325], [-1.364, 1.305, 17.365], [-6.734, 4.013, 17.339], [-0.655, 6.022, 19.362], [1.994, 4.692, 19.371], [-3.343, 7.353, 19.311], [-2.028, 3.309, 19.321], [0.643, 2.011, 19.32], [-4.688, 4.666, 19.254], [0.659, 8.684, 19.373], [3.334, 7.322, 19.366], [-2.038, 10.026, 19.312], [-0.035, 3.987, 21.325], [-5.338, 6.634, 21.269], [-2.732, 5.31, 21.267], [-1.329, 1.335, 21.33], [-6.656, 4.037, 21.276], [-4.064, 2.7, 21.278], [1.326, 6.682, 21.423], [-3.997, 9.33, 21.335], [-1.376, 8.033, 21.334]]}}, {"contact_face": "(100)", "contact_strains_percent": [-2.2, -2.2], "area_angstrom2": 80.6, "formula": "Ag71Al20As45Ga20", "electron_barrier_eV": 1.14, "hole_barrier_eV": 0.6, "interface_energy_J_per_m2": 0.99, "rough_electron_barriers_at_the_semiconductors_upper_and_lower_faces_from_the_field_in_its_middle_eV": [1.03, 1.24], "k_mesh": [4, 4, 1], "largest_force_eV_per_angstrom": 0.025, "relaxation_settled": true, "thickest_mixed_layer_angstrom": 0.0, "contact_atoms": 71, "contact_atoms_over_3.6_angstrom_from_the_semiconductors": 51, "structure_from_the_learned_potential": {"lattice_angstrom": [[4.015, 8.029, 0.0], [-8.029, 4.015, 0.0], [-1.042, -4.152, 39.953]], "species": ["Ag", "Ag", "Ag", "Ag", "Ag", "Ag", "Ag", "Ag", "Ag", "Ag", "Ag", "Ag", "Ag", "Ag", "Ag", "Ag", "Ag", "Ag", "Ag", "Ag", "Ag", "As", "As", "As", "As", "As", "Al", "Al", "Al", "Al", "Al", "As", "As", "As", "As", "As", "Ga", "Ga", "Ga", "Ga", "Ga", "As", "As", "As", "As", "As", "Al", "Al", "Al", "Al", "Al", "As", "As", "As", "As", "As", "Ga", "Ga", "Ga", "Ga", "Ga", "As", "As", "As", "As", "As", "Al", "Al", "Al", "Al", "Al", "As", "As", "As", "As", "As", "Ga", "Ga", "Ga", "Ga", "Ga", "As", "As", "As", "As", "As", "Al", "Al", "Al", "Al", "Al", "As", "As", "As", "As", "As", "Ga", "Ga", "Ga", "Ga", "Ga", "As", "As", "As", "As", "As", "Ag", "Ag", "Ag", "Ag", "Ag", "Ag", "Ag", "Ag", "Ag", "Ag", "Ag", "Ag", "Ag", "Ag", "Ag", "Ag", "Ag", "Ag", "Ag", "Ag", "Ag", "Ag", "Ag", "Ag", "Ag", "Ag", "Ag", "Ag", "Ag", "Ag", "Ag", "Ag", "Ag", "Ag", "Ag", "Ag", "Ag", "Ag", "Ag", "Ag", "Ag", "Ag", "Ag", "Ag", "Ag", "Ag", "Ag", "Ag", "Ag", "Ag"], "cartesian_positions_angstrom": [[-2.705, 7.972, -15.732], [0.112, 7.55, -15.713], [-0.284, 4.777, -15.71], [-5.494, 8.38, -15.704], [-3.103, 5.176, -15.701], [-2.311, 10.796, -15.705], [-3.506, 2.357, -15.701], [-0.667, 1.926, -15.69], [-5.902, 5.564, -15.687], [2.937, 7.149, -15.679], [0.948, 3.126, -13.668], [1.669, 8.792, -13.666], [-1.892, 3.545, -13.65], [-1.123, 9.226, -13.638], [-4.649, 3.983, -13.61], [-1.495, 6.351, -13.566], [-3.903, 9.56, -13.557], [1.335, 5.951, -13.502], [-4.289, 6.778, -13.492], [-7.574, 4.326, -13.427], [-0.001, 7.843, -11.482], [-2.577, 8.014, -11.478], [-5.892, 4.054, -11.405], [2.545, 7.992, -11.339], [1.237, 4.041, -11.249], [-1.3, 4.02, -11.206], [-2.069, 10.052, -10.057], [-1.988, 6.072, -9.96], [-6.108, 5.997, -9.946], [1.952, 6.054, -9.92], [-1.869, 1.958, -9.908], [-0.0, 10.028, -8.641], [-4.036, 6.029, -8.588], [-4.025, 10.005, -8.534], [-0.025, 6.115, -8.461], [0.029, 1.968, -8.39], [-4.026, 4.006, -7.17], [-4.0, 8.011, -7.112], [0.004, 8.108, -7.074], [-0.002, 4.038, -7.066], [-4.009, 11.987, -7.046], [-5.994, 3.998, -5.667], [2.024, 4.02, -5.666], [2.004, 8.032, -5.646], [-2.036, 4.018, -5.683], [-2.008, 8.039, -5.661], [-2.007, 10.037, -4.256], [-6.022, 6.022, -4.256], [2.007, 6.022, -4.256], [-2.007, 2.007, -4.256], [-2.007, 6.022, -4.256], [0.0, 10.037, -2.844], [-4.015, 6.022, -2.844], [-4.015, 10.037, -2.844], [0.0, 2.007, -2.844], [0.0, 6.022, -2.844], [-4.015, 4.015, -1.422], [-4.015, 8.029, -1.422], [0.0, 0.0, -1.422], [0.0, 4.015, -1.422], [0.0, 8.029, -1.422], [-6.022, 4.015, 0.0], [2.007, 4.015, 0.0], [2.007, 8.029, 0.0], [-2.007, 4.015, 0.0], [-2.007, 8.029, 0.0], [-2.007, 10.037, 1.411], [-6.022, 6.022, 1.411], [2.007, 6.022, 1.411], [-2.007, 2.007, 1.411], [-2.007, 6.022, 1.411], [0.0, 10.037, 2.822], [-4.015, 6.022, 2.822], [-4.015, 10.037, 2.822], [0.0, 2.007, 2.822], [0.0, 6.022, 2.822], [-4.015, 4.015, 4.245], [-4.015, 8.029, 4.245], [0.0, 0.0, 4.245], [0.0, 4.015, 4.245], [0.0, 8.029, 4.245], [-6.024, 4.005, 5.682], [2.006, 3.995, 5.656], [2.025, 8.072, 5.684], [-2.024, 3.971, 5.682], [-2.003, 8.045, 5.664], [2.099, 6.027, 7.009], [-2.083, 6.01, 7.015], [-6.134, 6.016, 7.084], [-1.905, 10.033, 7.108], [-2.017, 2.01, 7.193], [0.017, 6.001, 8.253], [-4.129, 6.015, 8.429], [-3.914, 10.037, 8.468], [-0.035, 2.012, 8.673], [-3.99, 1.997, 8.69], [0.003, 7.822, 9.857], [-4.015, 8.007, 9.855], [0.012, 4.188, 9.875], [-4.119, 4.129, 10.023], [-3.953, 11.95, 10.033], [-2.026, 7.302, 11.203], [-2.014, 4.765, 11.215], [2.004, 7.246, 11.282], [2.043, 4.702, 11.29], [-6.053, 4.11, 11.597], [0.32, 1.806, 13.557], [-4.142, 11.057, 13.58], [-1.323, 10.586, 13.572], [-4.554, 8.232, 13.598], [-4.926, 5.434, 13.622], [0.67, 4.621, 13.626], [-2.5, 2.24, 13.659], [1.059, 7.501, 13.678], [-1.754, 7.828, 13.682], [-2.123, 4.995, 13.74], [-2.953, 9.44, 15.723], [-0.144, 9.056, 15.725], [2.295, 5.839, 15.748], [-3.358, 6.623, 15.743], [2.704, 8.652, 15.744], [-6.14, 7.027, 15.749], [-0.886, 3.406, 15.748], [-6.557, 4.213, 15.761], [-0.505, 6.232, 15.757], [-3.75, 3.813, 15.765], [-1.332, 10.636, 17.873], [-1.733, 7.832, 17.864], [-2.123, 5.024, 17.867], [-2.53, 2.215, 17.873], [-4.142, 11.046, 17.883], [-4.538, 8.236, 17.88], [-4.942, 5.423, 17.884], [1.08, 7.446, 17.869], [0.688, 4.628, 17.883], [0.28, 1.815, 17.89], [-2.935, 9.438, 19.998], [-3.328, 6.629, 19.995], [-3.734, 3.819, 19.992], [-0.126, 9.037, 19.995], [2.284, 5.832, 20.005], [-6.142, 7.036, 20.002], [-6.548, 4.219, 19.996], [-0.522, 6.232, 19.999], [-0.924, 3.423, 20.001], [2.684, 8.639, 20.003], [-4.536, 8.237, 22.123], [-4.938, 5.428, 22.105], [-1.332, 10.646, 22.11], [-1.729, 7.837, 22.128], [0.685, 4.623, 22.136], [0.284, 1.814, 22.114], [-4.139, 11.05, 22.127], [-2.125, 5.027, 22.12], [-2.536, 2.213, 22.112], [1.08, 7.431, 22.131]]}, "structure_relaxed_in_r2scan": {"lattice_angstrom": [[4.015, 8.029, 0.0], [-8.029, 4.015, 0.0], [-1.097, -4.161, 40.03]], "species": ["Ag", "Ag", "Ag", "Ag", "Ag", "Ag", "Ag", "Ag", "Ag", "Ag", "Ag", "Ag", "Ag", "Ag", "Ag", "Ag", "Ag", "Ag", "Ag", "Ag", "Ag", "As", "As", "As", "As", "As", "Al", "Al", "Al", "Al", "Al", "As", "As", "As", "As", "As", "Ga", "Ga", "Ga", "Ga", "Ga", "As", "As", "As", "As", "As", "Al", "Al", "Al", "Al", "Al", "As", "As", "As", "As", "As", "Ga", "Ga", "Ga", "Ga", "Ga", "As", "As", "As", "As", "As", "Al", "Al", "Al", "Al", "Al", "As", "As", "As", "As", "As", "Ga", "Ga", "Ga", "Ga", "Ga", "As", "As", "As", "As", "As", "Al", "Al", "Al", "Al", "Al", "As", "As", "As", "As", "As", "Ga", "Ga", "Ga", "Ga", "Ga", "As", "As", "As", "As", "As", "Ag", "Ag", "Ag", "Ag", "Ag", "Ag", "Ag", "Ag", "Ag", "Ag", "Ag", "Ag", "Ag", "Ag", "Ag", "Ag", "Ag", "Ag", "Ag", "Ag", "Ag", "Ag", "Ag", "Ag", "Ag", "Ag", "Ag", "Ag", "Ag", "Ag", "Ag", "Ag", "Ag", "Ag", "Ag", "Ag", "Ag", "Ag", "Ag", "Ag", "Ag", "Ag", "Ag", "Ag", "Ag", "Ag", "Ag", "Ag", "Ag", "Ag"], "cartesian_positions_angstrom": [[-2.674, 7.981, -15.717], [0.129, 7.553, -15.715], [-0.257, 4.784, -15.716], [-5.456, 8.384, -15.698], [-3.078, 5.19, -15.702], [-2.289, 10.812, -15.691], [-3.484, 2.369, -15.717], [-0.638, 1.924, -15.696], [-5.868, 5.563, -15.678], [2.967, 7.151, -15.674], [0.984, 3.129, -13.669], [1.694, 8.789, -13.68], [-1.858, 3.558, -13.662], [-1.101, 9.237, -13.647], [-4.62, 3.99, -13.603], [-1.459, 6.361, -13.574], [-3.891, 9.563, -13.544], [1.352, 5.944, -13.504], [-4.257, 6.782, -13.496], [-7.558, 4.329, -13.416], [-0.049, 7.83, -11.493], [-2.63, 8.007, -11.45], [-5.853, 4.047, -11.399], [2.492, 7.989, -11.316], [1.198, 4.04, -11.227], [-1.331, 4.022, -11.192], [-2.081, 10.048, -10.058], [-2.023, 6.065, -9.944], [-6.114, 5.991, -9.952], [1.941, 6.048, -9.905], [-1.897, 1.96, -9.896], [-0.02, 10.03, -8.618], [-4.056, 6.026, -8.56], [-4.032, 10.0, -8.525], [-0.042, 6.103, -8.457], [0.021, 1.961, -8.395], [-4.041, 4.003, -7.153], [-4.005, 8.009, -7.099], [-0.001, 8.103, -7.076], [-0.01, 4.031, -7.071], [-4.02, 11.982, -7.048], [-6.008, 3.999, -5.666], [2.014, 4.019, -5.668], [1.997, 8.031, -5.65], [-2.04, 4.015, -5.684], [-2.011, 8.036, -5.661], [-2.007, 10.037, -4.256], [-6.022, 6.022, -4.256], [2.007, 6.022, -4.256], [-2.007, 2.007, -4.256], [-2.007, 6.022, -4.256], [0.0, 10.037, -2.844], [-4.015, 6.022, -2.844], [-4.015, 10.037, -2.844], [0.0, 2.007, -2.844], [0.0, 6.022, -2.844], [-4.015, 4.015, -1.422], [-4.015, 8.029, -1.422], [0.0, 0.0, -1.422], [0.0, 4.015, -1.422], [0.0, 8.029, -1.422], [-6.022, 4.015, 0.0], [2.007, 4.015, 0.0], [2.007, 8.029, 0.0], [-2.007, 4.015, 0.0], [-2.007, 8.029, 0.0], [-2.007, 10.037, 1.411], [-6.022, 6.022, 1.411], [2.007, 6.022, 1.411], [-2.007, 2.007, 1.411], [-2.007, 6.022, 1.411], [0.0, 10.037, 2.822], [-4.015, 6.022, 2.822], [-4.015, 10.037, 2.822], [0.0, 2.007, 2.822], [0.0, 6.022, 2.822], [-4.015, 4.015, 4.245], [-4.015, 8.029, 4.245], [0.0, 0.0, 4.245], [0.0, 4.015, 4.245], [0.0, 8.029, 4.245], [-6.023, 4.009, 5.673], [2.007, 4.0, 5.651], [2.023, 8.073, 5.677], [-2.02, 3.978, 5.675], [-2.003, 8.048, 5.66], [2.105, 6.03, 7.011], [-2.079, 6.017, 7.021], [-6.129, 6.019, 7.082], [-1.899, 10.038, 7.103], [-2.011, 2.015, 7.177], [0.025, 6.011, 8.252], [-4.122, 6.021, 8.421], [-3.908, 10.05, 8.456], [-0.03, 2.014, 8.654], [-3.98, 2.016, 8.668], [0.021, 7.848, 9.838], [-4.005, 8.022, 9.833], [0.015, 4.189, 9.858], [-4.098, 4.142, 10.021], [-3.954, 11.96, 10.027], [-2.008, 7.343, 11.165], [-2.0, 4.822, 11.2], [2.018, 7.222, 11.259], [2.045, 4.707, 11.251], [-6.042, 4.126, 11.576], [0.317, 1.803, 13.554], [-4.132, 11.043, 13.562], [-1.314, 10.575, 13.546], [-4.553, 8.23, 13.572], [-4.919, 5.437, 13.607], [0.673, 4.605, 13.608], [-2.504, 2.22, 13.64], [1.063, 7.494, 13.657], [-1.765, 7.813, 13.667], [-2.124, 4.961, 13.738], [-2.96, 9.436, 15.704], [-0.139, 9.045, 15.709], [2.291, 5.831, 15.726], [-3.364, 6.623, 15.725], [2.706, 8.641, 15.719], [-6.143, 7.025, 15.733], [-0.88, 3.395, 15.737], [-6.562, 4.203, 15.722], [-0.502, 6.231, 15.734], [-3.757, 3.806, 15.738], [-1.333, 10.634, 17.862], [-1.741, 7.827, 17.865], [-2.13, 5.014, 17.855], [-2.535, 2.209, 17.869], [-4.148, 11.045, 17.891], [-4.542, 8.234, 17.886], [-4.952, 5.42, 17.876], [1.078, 7.445, 17.882], [0.683, 4.623, 17.898], [0.272, 1.807, 17.9], [-2.941, 9.439, 20.019], [-3.338, 6.627, 20.006], [-3.745, 3.818, 20.004], [-0.136, 9.037, 20.017], [2.273, 5.824, 20.037], [-6.154, 7.033, 20.033], [-6.553, 4.217, 20.02], [-0.535, 6.228, 20.021], [-0.938, 3.416, 20.028], [2.675, 8.632, 20.039], [-4.549, 8.234, 22.163], [-4.954, 5.429, 22.16], [-1.35, 10.646, 22.161], [-1.749, 7.836, 22.163], [0.668, 4.614, 22.194], [0.27, 1.805, 22.169], [-4.156, 11.044, 22.192], [-2.144, 5.025, 22.166], [-2.555, 2.211, 22.153], [1.066, 7.428, 22.178]]}}, {"contact_face": "(110)", "contact_strains_percent": [3.7, -2.2], "area_angstrom2": 48.4, "formula": "Ag35Al12As24Ga11", "electron_barrier_eV": 1.23, "hole_barrier_eV": 0.51, "interface_energy_J_per_m2": 1.02, "k_mesh": [6, 4, 1], "largest_force_eV_per_angstrom": 0.021, "relaxation_settled": true, "thickest_mixed_layer_angstrom": 0.0, "contact_atoms": 35, "contact_atoms_over_3.6_angstrom_from_the_semiconductors": 22, "structure_from_the_learned_potential": {"lattice_angstrom": [[4.015, 4.015, 0.0], [-8.029, 4.015, 0.0], [0.749, -0.879, 35.137]], "species": ["Ag", "Ag", "Ag", "Ag", "Ag", "Ag", "Ag", "Ag", "Ag", "Ag", "Ag", "Ag", "Ga", "As", "As", "As", "Al", "Al", "Al", "As", "As", "As", "Ga", "Ga", "Ga", "As", "As", "As", "Al", "Al", "Al", "As", "As", "As", "Ga", "Ga", "Ga", "As", "As", "As", "Al", "Al", "Al", "As", "As", "As", "Ga", "Ga", "Ga", "As", "As", "As", "Al", "Al", "Al", "As", "As", "As", "Ga", "Ag", "Ag", "Ag", "Ag", "Ag", "Ag", "Ag", "Ag", "Ag", "Ag", "Ag", "Ag", "Ag", "Ag", "Ag", "Ag", "Ag", "Ag", "Ag", "Ag", "Ag", "Ag", "Ag"], "cartesian_positions_angstrom": [[-1.483, 5.495, -16.308], [1.476, 2.513, -16.297], [-0.556, 0.527, -16.158], [-3.464, 3.463, -16.157], [-4.019, 6.011, -14.95], [-6.024, 4.004, -14.938], [0.987, 5.033, -14.679], [-0.991, 2.971, -14.674], [-1.671, 5.606, -13.515], [1.663, 2.4, -13.497], [-3.805, 3.649, -13.186], [-0.205, 0.33, -13.184], [-0.001, 4.016, -12.285], [-6.012, 4.016, -11.609], [-2.159, 4.012, -11.224], [2.158, 4.023, -11.227], [-2.057, 6.142, -9.989], [-5.974, 5.91, -9.988], [-2.008, 2.011, -9.821], [-4.016, 6.026, -8.514], [-0.054, 6.04, -8.521], [0.053, 1.994, -8.521], [0.001, 4.018, -7.104], [-4.022, 8.028, -7.086], [-4.005, 4.022, -7.088], [-6.02, 4.015, -5.664], [2.003, 4.02, -5.665], [-2.0, 4.01, -5.666], [-2.007, 6.022, -4.256], [2.007, 2.007, -4.256], [-2.007, 2.007, -4.256], [0.0, 6.022, -2.844], [-4.015, 6.022, -2.844], [0.0, 2.007, -2.844], [-4.015, 4.015, -1.422], [0.0, 0.0, -1.422], [0.0, 4.015, -1.422], [-6.022, 4.015, 0.0], [2.007, 4.015, 0.0], [-2.007, 4.015, 0.0], [-2.007, 6.022, 1.411], [2.007, 2.007, 1.411], [-2.007, 2.007, 1.411], [0.0, 6.022, 2.822], [-4.015, 6.022, 2.822], [0.0, 2.007, 2.822], [-4.015, 4.015, 4.245], [0.0, 0.0, 4.245], [0.0, 4.015, 4.245], [-6.036, 4.07, 5.657], [2.007, 4.003, 5.671], [-1.992, 3.964, 5.686], [-1.921, 6.046, 6.971], [1.89, 2.037, 7.136], [-1.949, 1.939, 7.151], [-3.975, 6.082, 8.307], [0.002, 5.871, 8.476], [-0.046, 2.056, 8.744], [-3.666, 3.976, 9.5], [-3.847, 7.811, 10.176], [-0.937, 4.233, 10.217], [-5.778, 5.688, 10.366], [-5.238, 3.095, 11.61], [1.694, 4.162, 11.701], [-3.24, 5.159, 11.732], [-0.248, 2.06, 11.76], [-2.749, 2.636, 13.058], [-3.764, 7.621, 13.099], [-0.75, 4.64, 13.094], [-5.765, 5.62, 13.159], [-5.261, 3.111, 14.531], [-0.258, 2.122, 14.584], [-3.26, 5.133, 14.576], [1.752, 4.144, 14.564], [-5.782, 5.644, 15.996], [-0.75, 4.623, 15.986], [-3.767, 7.65, 16.022], [-2.765, 2.619, 16.016], [1.761, 4.13, 17.46], [-5.274, 3.126, 17.399], [-0.267, 2.12, 17.468], [-3.266, 5.132, 17.396]]}, "structure_relaxed_in_r2scan": {"lattice_angstrom": [[4.015, 4.015, 0.0], [-8.029, 4.015, 0.0], [0.726, -0.869, 35.113]], "species": ["Ag", "Ag", "Ag", "Ag", "Ag", "Ag", "Ag", "Ag", "Ag", "Ag", "Ag", "Ag", "Ga", "As", "As", "As", "Al", "Al", "Al", "As", "As", "As", "Ga", "Ga", "Ga", "As", "As", "As", "Al", "Al", "Al", "As", "As", "As", "Ga", "Ga", "Ga", "As", "As", "As", "Al", "Al", "Al", "As", "As", "As", "Ga", "Ga", "Ga", "As", "As", "As", "Al", "Al", "Al", "As", "As", "As", "Ga", "Ag", "Ag", "Ag", "Ag", "Ag", "Ag", "Ag", "Ag", "Ag", "Ag", "Ag", "Ag", "Ag", "Ag", "Ag", "Ag", "Ag", "Ag", "Ag", "Ag", "Ag", "Ag", "Ag"], "cartesian_positions_angstrom": [[-1.47, 5.484, -16.295], [1.474, 2.513, -16.295], [-0.548, 0.517, -16.146], [-3.46, 3.453, -16.148], [-4.019, 6.0, -14.934], [-6.027, 3.993, -14.934], [0.981, 5.029, -14.667], [-0.991, 2.956, -14.651], [-1.671, 5.603, -13.518], [1.658, 2.382, -13.516], [-3.814, 3.647, -13.191], [-0.225, 0.323, -13.197], [0.001, 3.991, -12.29], [-6.034, 4.026, -11.598], [-2.162, 4.023, -11.234], [2.153, 4.019, -11.22], [-2.064, 6.14, -9.989], [-5.976, 5.916, -9.981], [-2.012, 2.013, -9.835], [-4.019, 6.027, -8.503], [-0.056, 6.045, -8.525], [0.045, 1.997, -8.521], [-0.003, 4.019, -7.11], [-4.028, 8.032, -7.085], [-4.006, 4.021, -7.086], [-6.024, 4.016, -5.669], [1.996, 4.021, -5.669], [-2.0, 4.01, -5.669], [-2.007, 6.022, -4.256], [2.007, 2.007, -4.256], [-2.007, 2.007, -4.256], [0.0, 6.022, -2.844], [-4.015, 6.022, -2.844], [0.0, 2.007, -2.844], [-4.015, 4.015, -1.422], [0.0, 0.0, -1.422], [0.0, 4.015, -1.422], [-6.022, 4.015, 0.0], [2.007, 4.015, 0.0], [-2.007, 4.015, 0.0], [-2.007, 6.022, 1.411], [2.007, 2.007, 1.411], [-2.007, 2.007, 1.411], [0.0, 6.022, 2.822], [-4.015, 6.022, 2.822], [0.0, 2.007, 2.822], [-4.015, 4.015, 4.245], [0.0, 0.0, 4.245], [0.0, 4.015, 4.245], [-6.037, 4.067, 5.648], [2.008, 4.012, 5.664], [-1.992, 3.964, 5.685], [-1.928, 6.051, 6.977], [1.891, 2.034, 7.121], [-1.934, 1.943, 7.155], [-3.993, 6.052, 8.298], [0.006, 5.895, 8.457], [-0.015, 2.072, 8.744], [-3.591, 3.975, 9.529], [-3.853, 7.796, 10.173], [-0.902, 4.286, 10.239], [-5.772, 5.679, 10.41], [-5.231, 3.072, 11.603], [1.692, 4.16, 11.706], [-3.24, 5.152, 11.761], [-0.258, 2.061, 11.74], [-2.748, 2.628, 13.075], [-3.763, 7.628, 13.09], [-0.756, 4.628, 13.113], [-5.766, 5.621, 13.173], [-5.26, 3.105, 14.515], [-0.266, 2.125, 14.57], [-3.267, 5.14, 14.588], [1.751, 4.146, 14.556], [-5.787, 5.642, 15.998], [-0.755, 4.623, 15.992], [-3.776, 7.661, 16.018], [-2.77, 2.623, 16.019], [1.752, 4.13, 17.441], [-5.282, 3.132, 17.378], [-0.286, 2.125, 17.465], [-3.273, 5.136, 17.403]]}}], "notes_on_the_results": {"notes": ["in cells 1 and 3 the two interfaces together are rich in the semiconductor's anions, as the search could choose among a face's endings and add atoms; a real contact with fewer to draw on could have another barrier", "the search could add or remove atoms at the chemical potentials given, as if from a reservoir, and the interface energy includes what that gained; had the two crystals been their only source, with pure elements left over or the alloy's proportions shifted, the same cells would give 1.15 J/m², or less if those elements reacted in turn", "along (001) this ordered alloy is a stack of pure planes, and the search tried only three of each face's four endings, so which parent compound's layer meets the contact, and a surplus of up to a plane, may come from that limit or from only a slight preference"]}, "run_times": ["structure search with the learned potential PET-MAD, 4 runs (82 to 156 atoms): 514 to 799 s each on 16 vCPUs (AMD EPYC, Intel Xeon).", "r²SCAN relaxation in our DFT code, 4 runs (82 to 156 atoms): 282 to 411 s each on 16 vCPUs (AMD EPYC, Intel Xeon).", "r²SCAN single point in our DFT code (124 atoms): 1,840 s on 16 vCPUs (AMD EPYC).", "r²SCAN single point in our DFT code, 2 runs (150 to 156 atoms): 152 to 339 s each on 60 vCPUs (AMD EPYC, Intel Xeon).", "r²SCAN single point in our DFT code (82 atoms): 127 s on 16 vCPUs (AMD EPYC)."]}